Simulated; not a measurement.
{"formula": "KCO2N6", "space_group": "P-1", "property": "band gap", "method": {"name": "HSE06, without phonons or spin–orbit coupling, but for the values that name the coupling", "program": "dft", "known_error": "In our tests on crystals other than halides to which it gave 4 to 6 eV, HSE06 missed 14 measured band gaps by 0.4 eV on average, nearly always too narrow, and 28 edges of absorption by as much, either way."}, "notes": ["Coordinates of k are in the reciprocal axes of the conventional cell."], "structure": {"cell": {"a": 5.147, "b": 6.849, "c": 8.458, "alpha": 67.54, "beta": 86.07, "gamma": 71.05}, "sites": [["K", "2i", 0.0785, 0.2869, 0.3423], ["C", "2i", 0.4343, 0.9216, 0.0014], ["O", "2i", 0.3265, 0.3409, 0.6338], ["O", "2i", 0.3961, 0.8049, 0.5275], ["N", "2i", 0.1921, 0.6953, 0.0862], ["N", "2i", 0.223, 0.8598, 0.2814], ["N", "2i", 0.2703, 0.7138, 0.9338], ["N", "2i", 0.2941, 0.8243, 0.1325], ["N", "2i", 0.423, 0.8505, 0.8777], ["N", "2i", 0.4422, 0.7683, 0.3925]], "relaxed_in": "r²SCAN", "starting_structure": "a calculated one from the Materials Cloud three-dimensional crystals database, as copied in the data set Massive Atomic Diversity"}, "values": {"band_gap_eV": 4.24, "gap_type": "direct", "valence_top_at": "zone-boundary point k = (0.5, 0, −0.5)", "conduction_bottom_at": "zone-boundary point k = (0.5, 0, −0.5)", "least_direct_gap_eV": 4.24, "band_gap_with_spin_orbit_eV": 4.24}, "ground_state": {"method": "r²SCAN", "program": "dft", "energy_above_hull_meV_per_atom": 694, "band_gap_eV": 3.21, "magnetic_order": "none"}, "notes_on_the_results": {"notes": ["Spin–orbit coupling doesn't change the gap in r²SCAN on this structure, and so is taken not to change HSE06's."]}, "run_times": {"this_property": ["HSE06 single point with band energies (20 atoms, 24 k-points, bands at 4 k-points): 30 s on 16 vCPUs (Intel Xeon).", "r²SCAN+SOC single point with band energies (20 atoms, 48 k-points, with a search for the band edges over many further k-points): 16 s on 16 vCPUs (Intel Xeon).", "Together these used 12 vCPU-minutes.", "Of these, the runs added for a study of the band edges with spin–orbit coupling (methods run: r²SCAN+SOC) used 4.3 vCPU-minutes.", "A calculation may also rest on runs that weren't added for it."]}}